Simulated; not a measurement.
{"formula": "SrCa7Mn6Ti2O22", "space_group": "P1", "property": "band gap", "method": {"name": "HSE06, without phonons or spin–orbit coupling", "program": "dft", "known_error": "In our tests HSE06 and r²SCAN disagreed on which magnets are half-metals, as on Co₂MnSi and Co₂FeSi, and we have no test of one spin's gap against measurement."}, "notes": ["HSE06 exaggerates a metal's splitting of the spins, and can make a half-metal of one that really has no such gap, or no moments.", "The calculation keeps the crystal's symmetry, so it could miss a gap that needs orbitals or charges to order, or atoms to pair.", "The remaining notes are on the crystal's structure and ground state.", "r²SCAN+U can choose the wrong magnetic order, or give one to a crystal that really has none."], "caution": "The crystal's structure or ground state is in some doubt; see the notes after the results.", "structure": {"cell": {"a": 7.67, "b": 7.564, "c": 7.545, "alpha": 90.22, "beta": 90.22, "gamma": 90.34}, "sites": [["Sr", "1a", -0.0038, 0.0036, 0.0122], ["Ca", "1a", -0.0026, 0.4843, 0.9875], ["Ca", "1a", 0.5109, -0.0203, 1.0067], ["Ca", "1a", 0.5162, 0.4659, 1.0069], ["Ca", "1a", 0.4704, 0.0331, 0.4951], ["Ca", "1a", 0.4741, 0.5076, 0.4968], ["Ca", "1a", 0.9523, 0.015, 0.5098], ["Ca", "1a", 0.9673, 0.4998, 0.4898], ["Mn", "1a", 0.2281, 0.2504, 0.7441], ["Mn", "1a", 0.2415, 0.2524, 0.2477], ["Mn", "1a", 0.7292, 0.2488, 0.2515], ["Mn", "1a", 0.7298, 0.7413, 0.7511], ["Mn", "1a", 0.7425, 0.7435, 0.2507], ["Mn", "1a", 0.7364, 0.2474, 0.7463], ["Ti", "1a", 0.235, 0.7467, 0.2514], ["Ti", "1a", 0.2603, 0.743, 0.7579], ["O", "1a", 0.1936, 0.2073, 0.4926], ["O", "1a", 0.2749, 0.7751, 0.5027], ["O", "1a", 0.1851, 0.5042, 0.7093], ["O", "1a", 0.1888, 0.4965, 0.2763], ["O", "1a", 0.172, 0.7286, 0.9924], ["O", "1a", 0.2441, 0.2919, -0.0047], ["O", "1a", 0.2697, 0.0023, 0.2128], ["O", "1a", 0.2577, 0.9983, 0.7781], ["O", "1a", 0.4793, 0.7005, 0.8053], ["O", "1a", 0.4882, 0.7085, 0.2143], ["O", "1a", 0.4818, 0.282, 0.7144], ["O", "1a", 0.4865, 0.294, 0.2848], ["O", "1a", 0.7688, 0.7818, 0.9998], ["O", "1a", 0.7087, 0.991, 0.7112], ["O", "1a", 0.7107, 0.2149, 0.0001], ["O", "1a", 0.7063, -0.0048, 0.283], ["O", "1a", 0.7817, 0.2676, 0.4946], ["O", "1a", 0.7199, 0.6982, 0.5011], ["O", "1a", 0.7903, 0.4932, 0.2127], ["O", "1a", 0.7771, 0.4969, 0.7808], ["O", "1a", 0.9836, 0.7888, 0.2962], ["O", "1a", 0.983, 0.2146, 0.7722]], "relaxed_in": "r²SCAN+U (U = 1.7 eV on Mn and 1.4 eV on Ti)", "starting_structure": "a calculated one from the Materials Project"}, "values": {"band_gap_eV": 0.0, "gap_of_one_spin_eV": 2.8, "sizes_of_the_largest_moments_within_atomic_spheres_μB": {"Mn": 3.27}}, "ground_state": {"method": "r²SCAN+U", "program": "dft", "energy_above_hull_meV_per_atom": 82, "band_gap_eV": 0.0, "magnetic_order": "ferrimagnetic"}, "notes_on_the_results": {"notes": ["It is a half-metal in HSE06: the minority spin has a gap of 2.80 eV, with the Fermi level about 1.6 eV above the gap's lower edge.", "In r²SCAN+U it is a half-metal too.", "The remaining notes are on the crystal's structure and ground state.", "The crystal's relaxation moved far from the starting structure.", "Against the structure on which the magnetic orders were first compared, the lowest one's relaxation shifts atoms by up to 0.08 Å.", "The crystal comes out as a metal with its U, which suits insulators: a U favours moments, and an order of charges or orbitals that would open a gap can be missed."]}, "run_times": {"this_property": ["HSE06 single point with band energies, 2 runs (38 atoms, 36 k-points, bands at 7 k-points, spin-polarised): 5.7 to 7.9 min each on 32 vCPUs (Intel Xeon).", "PBEsol+U single point, 6 runs (38 atoms, 8 k-points, spin-polarised): 36 to 72 s each on 4 vCPUs (Intel Xeon), summing to 6.2 min.", "PBEsol+U search for the lowest filling of the orbitals (38 atoms, 8 k-points, spin-polarised, light settings): 3.6 min on 4 vCPUs (Intel Xeon).", "Together these used 7.9 vCPU-hours."]}}